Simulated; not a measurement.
{"formula": "Ta2O5", "space_group": "C2/m", "property": "effective masses", "method": {"name": "r²SCAN without spin–orbit coupling or phonons, as the bare bands' conductivity masses, averaged over each edge's carriers at 300 K", "program": "The DFT code and BoltzTraP2 26.3.1", "known_error": "In our tests against HSE06 with spin–orbit coupling, r²SCAN's mean masses were 8% off for the electrons of 12 semiconductors and 13% off for the holes of nine, which were mostly too light."}, "notes": ["A carrier's mass is the harmonic mean over directions.", "The distance to the next band is the least at one k-point, among the states within 0.1 eV of the edge.", "Spin–orbit coupling on its heavy atoms can change the masses markedly.", "Coordinates of k are in the reciprocal axes of the conventional cell.", "The remaining notes are on the crystal's structure and ground state.", "The gap in r²SCAN is typically 20 to 30% too narrow, by our tests."], "caution": "The crystal's structure or ground state is in some doubt; see the notes after the results.", "values": {"electron_mass_mₑ": 0.48, "electron_masses_by_direction_mₑ": {"at 2° from c": 0.29, "along b": 0.4, "at 2° from the normal to the bc plane": 3.9}, "electron_density_of_states_mass_mₑ": 0.74, "effective_density_of_conduction_states_at_300_K_per_cm3": 1.6e+19, "conduction_bottom_at": "zone-boundary point k = (1, 0, 0)", "distance_to_the_next_conduction_band_eV": 0.3, "hole_mass_mₑ": 2.4, "hole_masses_by_direction_mₑ": {"along c": 1.2, "along b": 2.5, "along a": 20}, "hole_density_of_states_mass_mₑ": 4.6, "effective_density_of_valence_states_at_300_K_per_cm3": 2.5e+20, "valence_top_at": "zone-boundary point k = (0.5, 0.5, −0.5)", "distance_to_the_next_valence_band_eV": 0.07}, "structure": {"cell": {"a": 12.996, "b": 3.836, "c": 3.879, "beta": 90.36}, "sites": [["Ta", "4i", 0.1459, 0, 0.0296], ["O", "2a", 0, 0, 0], ["O", "4i", 0.1491, 0, 0.5081], ["O", "4i", 0.3148, 0, 0.9983]], "relaxed_in": "r²SCAN", "starting_structure": "a calculated one from the Open Quantum Materials Database"}, "ground_state": {"method": "r²SCAN", "program": "dft", "energy_above_hull_meV_per_atom": 14, "magnetic_order": "none"}, "notes_on_the_results": {"notes": ["The remaining notes are on the crystal's structure and ground state.", "The crystal lies 14 meV per atom above another structure of this formula, one built by analogy with a form of Nb₂O₅, in space group C2/c."]}, "run_times": {"this_property": ["r²SCAN single point with band energies, 5 runs (7 atoms, 100 k-points): from 6 s (bands at 164 k-points) to 11 s (bands at 302 k-points) on 4 vCPUs (AMD EPYC), summing to 42 s.", "BoltzTraP2, band interpolation and Boltzmann transport (7 atoms, 5 bands, 683 irreducible k-points): 9 s on 4 vCPUs (AMD EPYC).", "Together these used 3.4 vCPU-minutes."]}}